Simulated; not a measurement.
{"formula": "Cr2GaC", "space_group": "P6_3/mmc", "property": "the elastic constants, and the bulk, shear and Young's moduli", "method": {"name": "small strains, starting from the crystal as relaxed in r²SCAN+D3", "program": "our DFT code", "run_in": "r²SCAN+D3", "as_run": ["Our DFT code strained the relaxed crystal, in r²SCAN+D3."], "in_general": "The cell is strained slightly along each independent direction, its atoms are relaxed, and the elastic constants are read from the stresses, in the ground state's own method and magnetic order. The moduli are Hill's means for a dense polycrystal at 0 K. They say how a perfect crystal gives at first, and nothing of when it yields or breaks. Our DFT code, VASP or ABINIT gives the forces and stresses, and our own scripts fit the constants to them. Outside our DFT code they also relax the atoms, and they correct VASP's stress for its cutoff."}, "notes": ["Our DFT code strained the relaxed crystal, in r²SCAN+D3."], "structure": {"cell": {"a": 2.949, "c": 12.409}, "sites": [["Cr", "4f", "1/3", "2/3", 0.5837], ["Ga", "2c", "1/3", "2/3", 0.25], ["C", "2a", 0, 0, 0]], "relaxed_in": "r²SCAN+D3", "starting_structure": "a calculated one from the Materials Project"}, "values": {"bulk_modulus_in_GPa": 148, "shear_modulus_in_GPa": 98, "Young's_modulus_in_GPa": 241}, "notes_on_the_results": {"notes": ["Elastic constants in GPa (atoms relaxed under strains of about 2%, x along a and y in the plane of a and b): C₁₁ = 269, C₁₂ = 96.6, C₁₃ = 77.7, C₃₃ = 294, C₄₄ = 107.", "A polycrystal, by Hill's mean: bulk modulus 148 GPa, shear modulus 98.0 GPa, Young's modulus 241 GPa, Poisson's ratio 0.23."]}, "run_times": {"this_calculation": ["Our DFT code, r²SCAN+D3 relaxation in a fixed cell for the elastic constants, 5 runs (8 atoms, 3,174 k-points, spin-polarised): from 61 s (3 steps) to 9.6 min (5 steps) on 16 vCPUs (AMD EPYC), summing to 20 min."]}}